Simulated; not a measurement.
{"formula": "SrF2", "space_group": "Fm-3m", "property": "the elastic constants, and the bulk, shear and Young's moduli, in a hybrid", "method": {"name": "small strains in a hybrid, starting from the crystal as relaxed in B3LYP", "program": "dft", "run_in": "B3LYP", "as_run": ["The DFT code strained the relaxed crystal in B3LYP. Its stresses are corrected for a coarse k-mesh by runs of r²SCAN."], "in_general": "The crystal is strained slightly along each independent direction, in the hybrid that relaxed it and its own magnetic order. Each cell's atoms are relaxed on a coarse k-mesh, and r²SCAN's change of stress on a fine one corrects for that, except in a magnetic or correlated insulator, or where a strain nearly closes r²SCAN's gap. The moduli are Hill's means at 0 K. The DFT code relaxes the crystal and each strained cell's atoms, and gives the stresses. Our own scripts combine them and fit the constants."}, "notes": ["The DFT code strained the relaxed crystal in B3LYP. Its stresses are corrected for a coarse k-mesh by runs of r²SCAN."], "values": {"bulk_modulus_in_GPa": 68, "shear_modulus_in_GPa": 34, "Young's_modulus_in_GPa": 87}, "structure": {"cell": {"a": 5.853}, "sites": [["Sr", "4a", 0, 0, 0], ["F", "8c", 0.25, 0.25, 0.25]], "relaxed_in": "B3LYP", "starting_structure": "a measured one from the Crystallography Open Database"}, "notes_on_the_results": {"notes": ["Elastic constants in GPa (atoms relaxed under strains of about 1%): C₁₁ = 121, C₁₂ = 41.3, C₄₄ = 30.1.", "A polycrystal, by Hill's mean: bulk modulus 67.7 GPa, shear modulus 33.6 GPa, Young's modulus 86.6 GPa, Poisson's ratio 0.29.", "Held at the hybrid's lattice and not its own, and with its atoms relaxed, r²SCAN gives a bulk modulus of 63.9 GPa and a shear modulus of 33.8 GPa."]}, "run_times": {"this_calculation": ["r²SCAN relaxation in a fixed cell for the elastic constants, 3 runs (3 atoms, 7×7×7 k-mesh): from 1 s (1 step) to 4 s (3 steps) on 4 vCPUs (AMD EPYC), summing to 9 s.", "B3LYP relaxation in a fixed cell for the elastic constants, 2 runs (3 atoms, 4×4×4 k-mesh, 1 step): 3 to 5 s each on 16 vCPUs (AMD EPYC).", "r²SCAN single point for the elastic constants, 4 runs (3 atoms): from 1 s (4×4×4 k-mesh) to 1 s (7×7×7 k-mesh) on 4 vCPUs (AMD EPYC), summing to 4 s.", "Together these used 3.0 vCPU-minutes."]}}